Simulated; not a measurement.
{"formula": "TaRuAs", "space_group": "F-43m", "property": "point defect", "of": {"defect": "Se on As's site"}, "method": {"name": "HSE06 supercell at one k-point, with the atoms held where r²SCAN left them after a search in PBEsol, and corrected for its size", "program": "VASP 6.6.1, with our DFT code for the band gap and the permittivities, and pydefect 0.10.1 for the correction"}, "notes": ["Charges from +1 to −1 were calculated, in a supercell of 48 atoms whose images lie 10.3 Å apart. There, at one mean-value k-point, away from Γ, VASP relaxed ten defect structures with PBEsol, and then, with r²SCAN, the best at each charge that the defect held. A relaxation stops, often at its first step in the second functional, once it is predicted to gain under 4 meV more in the first or 8 meV in the second, and that gain is counted. One that runs out of steps may have up to 50 meV left. The size correction (after Kumagai and Oba) uses a static permittivity of 29.", "Only the nearest neighbours are listed, so longer bonds may be left out.", "A shallow level's depth isn't the hybrid's own, since the model takes its mass and permittivity from the study in r²SCAN."], "caution": "Some of these results are doubtful; see the notes after them.", "values": {"host_band_gap_eV": 1.33, "stable_charges": [1, 0], "transition_levels": [{"charges": "+1/0", "above_valence_band_eV": 1.33, "below_conduction_band_eV": 0.0, "kind": "shallow donor"}]}, "structure": {"cell": {"a": 5.934}, "sites": [["Ta", "4a", 0, 0, 0], ["Ru", "4c", 0.25, 0.25, 0.25], ["As", "4b", 0.5, 0.5, 0.5]], "relaxed_in": "r²SCAN", "starting_structure": "a calculated one from the Alexandria database"}, "ground_state": {"method": "r²SCAN", "program": "our DFT code", "energy_above_hull_meV_per_atom": 0, "magnetic_order": "none"}, "notes_on_the_results": {"notes": ["VASP then ran HSE06 on two of the defect's structures and on the perfect cell, with the atoms held. Those are the states that were stable in r²SCAN or might become so, and the hybrid hasn't tested any other charge. The valence-band top is the perfect cell's highest level, moved by r²SCAN's step from its k-point to the true top, and the gap of 1.3 eV is HSE06's by our DFT code. These values leave out spin–orbit coupling, which narrows the ground state's gap by 0.02 eV.", "As the Fermi level rises through the gap, the defect's charge goes from +1 to 0. (+1/0) is shallow: no deeper state of its electron was found, and a hydrogen-like model with a calculated band mass of 0.32 free-electron masses binds it by under 0.01 eV. No negative state was found to be stable in the gap.", "Counting from the valence-band top, the study from r²SCAN's energies, in the same gap, has (+1/0) shallow, under 0.01 eV from the conduction-band bottom by a hydrogen-like model.", "At a charge of +1, it has 4 Ru at 2.56 Å and 6 Ta at 2.99 Å, where As had 4 Ru at 2.57 Å and 6 Ta at 2.97 Å.", "This method can miss carriers that trap themselves on low-spin Co in its oxides, so it may miss one on Ru here, and a shallow level may in truth be deep. At a charge of −1 the extra electrons spread widely from each of the search's usual starting structures that settled in PBEsol, whose conduction band lies too low. So four distorted starting structures were relaxed again at a k-point where that band lies 0.45 eV higher. None gave a settled structure with those electrons localised in the gap. A DX centre isn't ruled out.", "The remaining notes are on the crystal's structure and ground state.", "At its size, the gap in r²SCAN is typically 20 to 40% too narrow, by our tests, and can be under half the real one."], "on_the_method": {"known_error": "Twenty donors' levels were 0.13 eV from measured ones on average, but the eight deeper than 0.1 eV were 0.3 off and the worst 1.2."}}, "run_times": {"this_property": ["Our DFT code, r²SCAN single point (3 atoms, 6×6×6 k-mesh): 5 s on 4 vCPUs (Intel Xeon).", "Our DFT code, HSE06 single point with band energies (3 atoms, 7×7×7 k-mesh, bands at 4 k-points): 38 s on 16 vCPUs (AMD EPYC).", "Our DFT code, r²SCAN single point with band energies (3 atoms, 7×7×7 k-mesh, bands at 4 k-points): 4 s on 4 vCPUs (AMD EPYC).", "Our DFT code, r²SCAN DFPT Γ-point phonons, permittivity and Born charges with their ground state (3 atoms, 432 k-points, further k-points of its own for the field's response): 23 s on 4 vCPUs (AMD EPYC).", "pydefect, finite-size charge corrections, 11 runs: 2 to 3 s each on 4 vCPUs, summing to 29 s.", "Its runs, timed or not, include those on the perfect crystal, and the semilocal search for the defect's structures."]}}